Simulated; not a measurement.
{"formula": "Rb2CePuSe4", "space_group": "P2/m", "property": "magnetic ground state among collinear orders", "method": {"name": "r²SCAN+rVV10", "program": "dft", "known_error": "On compounds of Ce, Yb and the actinides in our tests, it told rightly whether a magnet has a net moment or is an antiferromagnet in 29 of 41, and gave moments to 30 of 43 that have no magnetic order."}, "notes": ["The moments are spins alone, and a site's is that within a sphere whose radius is about 0.4 of its atom's shortest bond.", "A label such as Se1 counts that element's sites, in the structure's order.", "r²SCAN leaves the 4f electron of trivalent Ce at the Fermi level, which can make an insulator a metal. A partly filled 4f shell has several states in r²SCAN, and a calculation can end in one that is up to 0.1 eV per atom above the lowest.", "A partly filled 5f shell has several states in r²SCAN, and a calculation can end in one that is up to 0.1 eV per atom above the lowest, with another gap and another ranking of the magnetic orders.", "The moments on plutonium are the spins alone, without the orbital moment, which opposes the spin and is usually as large or larger. The real moments on plutonium, and their order, may be quite different, or they may vanish. With five 5f electrons plutonium's real moment is about 1 μB at most, and with six it is zero, so a larger spin here doesn't mean a larger real moment.", "r²SCAN puts the filled 5f levels of plutonium too high and the empty ones too low, so the real gap may be much wider than r²SCAN's.", "The moment on Ce is the spin alone, without the orbital moment, which opposes the spin and is usually larger."], "caution": "Some of these results are doubtful; see the notes after them.", "values": {"magnetic_order": "ferromagnetic", "kind_of_order_is_decided_in_this_method": false, "net_moment_μB_per_formula_unit": 6.0, "magnetisation_T": 0.27, "site_moments_μB": {"Ce": 1.02, "Pu": 4.84, "Se1": -0.04, "Se2": -0.06}, "list_of_orders": null}, "structure": {"cell": {"a": 7.565, "b": 4.348, "c": 8.256, "beta": 107.78}, "sites": [["Rb", "1a", 0, 0, 0], ["Rb", "1e", 0.5, 0.5, 0], ["Ce", "1f", 0, 0.5, 0.5], ["Pu", "1g", 0.5, 0, 0.5], ["Se", "2m", 0.2373, 0, 0.7025], ["Se", "2n", 0.2701, 0.5, 0.3003]], "relaxed_in": "r²SCAN+rVV10", "starting_structure": "a calculated one from the Alexandria database"}, "ground_state": {"method": "r²SCAN+rVV10", "program": "dft", "energy_above_hull_meV_per_atom": 0}, "notes_on_the_results": {"notes": ["The magnetic order is undecided, since the states that were compared may fill their orbitals differently. The values are for the one that ends lowest.", "This is the lowest state found from six collinear starts. With the two compared states relaxed and with the full k-points, the best other state lies 6.5 meV per Ce or Pu atom higher.", "The rougher runs and the final ones disagree by far more than their k-points explain, so they probably reached different fillings of the orbitals. So the differences from parallel spins in rougher runs aren't couplings of the spins, and the order is in doubt.", "A further run with spin–orbit coupling isn't counted, since we couldn't show that it has the same state of the electrons.", "The electrons can settle in several states here, whose bands differ. The runs for the bands were checked against the state that gives the energy, by their energy and their gap on its k-mesh.", "A further start on the same structure and k-points, with the DFT code's light search for a lower state, ended at the same energy. That search tries few states, and is no full test of this one's stability, so there may be a lower one, with other bands."]}}